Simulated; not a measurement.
{"formula": "Mg3Ti3In2", "space_group": "Pm", "property": "Bader charges", "method": {"name": "r²SCAN, with Bader's analysis of the density", "program": "our DFT code", "known_error": "In our tests on over 100 crystals, our DFT code's and VASP's mean charges of an element differed by 0.01 e in the median, and by about 0.3 e at most, in perchlorates, where our DFT code's match a calculation with all the electrons."}, "notes": ["Sites are numbered by element in the order of the structure's list, and are given only where an element's atoms differ by 0.05 e or more.", "A Bader charge is not an oxidation state: in a salt it's usually smaller, and in an alloy it also counts how the atoms share the space.", "Our own script averages the atoms' charges, and gives any maximum of the density on a bond between two like atoms of a non-metal or metalloid to those atoms.", "Electrons between the atoms, as in an electride, count as an atom's unless the density has a maximum there.", "The remaining notes are on the crystal's structure and ground state.", "r²SCAN can give a metal moments that are too large, or that the real one lacks, and can choose the wrong order."], "caution": "The crystal's structure or ground state is in some doubt; see the notes after the results.", "structure": {"cell": {"a": 6.058, "b": 4.899, "c": 6.09, "beta": 119.1}, "sites": [["Mg", "1a", 0, 0, 0], ["Mg", "1a", -0.0017, 0, 0.4883], ["Mg", "1b", 0.3287, 0.5, 0.6668], ["Ti", "1a", 0.4886, 0, 0.4753], ["Ti", "1b", 0.349, 0.5, 0.1881], ["Ti", "1b", 0.8231, 0.5, 0.1667], ["In", "1a", 0.4985, 0, 0.9958], ["In", "1b", 0.8291, 0.5, 0.6724]], "relaxed_in": "r²SCAN", "starting_structure": "a calculated one from the Open Quantum Materials Database"}, "values": {"mean_charges_e": {"Mg": 1.44, "Ti": 0.07, "In": -2.26}, "charges_of_unlike_sites_e": {"Ti1": -0.01, "Ti2": 0.02, "Ti3": 0.2, "In1": -2.21, "In2": -2.32}, "mean_basin_volumes_Å3": {"Mg": 7.0, "Ti": 20.7, "In": 37.4}}, "ground_state": {"method": "r²SCAN", "program": "our DFT code", "energy_above_hull_meV_per_atom": 51, "magnetic_order": "antiferromagnetic", "kind_of_order_is_decided_in_this_method": false}, "notes_on_the_results": {"notes": ["The remaining notes are on the crystal's structure and ground state.", "The magnetic order is undecided, since the lowest states are too close to rank with confidence."]}, "run_times": {"this_property": ["Our DFT code, r²SCAN single point with Bader charges (16 atoms, 288 k-points, spin-polarised): 5.0 min on 16 vCPUs (Intel Xeon)."]}}